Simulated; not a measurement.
{"formula": "CuMnO2", "space_group": "C2/m", "property": "surface energy and band edges", "of": {"face": "(1 0 0)", "termination": "O, with CuMn at 0.51 Å beneath it as cut"}, "method": {"name": "r²SCAN+U (U = 1.7 eV on Mn) on a slab, with HSE06 for the band edges that are marked so", "program": "dft", "known_error": "Magnets with a gap are untested, and on ten faces of other crystals ionisation energies were on average 0.8 eV too low in r²SCAN and 0.4 eV off in HSE06, and up to 1.7 and 1.1 too low. No slab in those tests had a U."}, "notes": ["The slab was started in the crystal's magnetic order, and no other was tried at the face.", "The moments are sizes, for each element's outermost atoms, however deep those lie. Each is within a sphere whose radius is about 0.4 of its atom's shortest bond, so a change in that bond at the face changes the value by that alone.", "The cut breaks 11.8 Mn–O (2.27 Å) bonds per nm², for the two new faces together.", "In the slab's middle, the orbitals that have a U started from the crystal's own filling. Near its faces they went on from a thinner slab's, which had started from that too. The free atoms were slightly shaken. The outer ions' other fillings weren't searched, and one may lie lower.", "The slab is bare and stoichiometric. A learned potential (PET-OMat) chose its cut and starting positions, from which r²SCAN+U relaxed it, with its middle held. A reconstruction may have been missed.", "The remaining notes are on the crystal's structure and ground state.", "In our tests on oxides, the gap in r²SCAN with a U missed measured ones by 0.5 eV on average, and was about as often too wide as too narrow.", "r²SCAN+U can choose the wrong magnetic order, or give one to a crystal that really has none."], "caution": "Some of these results are doubtful; see the notes after them.", "structure": {"cell": {"a": 5.617, "b": 2.895, "c": 5.87, "beta": 103.99}, "sites": [["Cu", "2a", 0, 0, 0], ["Mn", "2d", 0, 0.5, 0.5], ["O", "4i", 0.0937, 0, 0.3197]], "relaxed_in": "r²SCAN+U (U = 1.7 eV on Mn)", "starting_structure": "a calculated one from the Materials Project", "slab": {"atoms": 48, "thickness_A": 16.4, "surface_cell": {"a": 5.79, "b": 5.87, "gamma": 90.2}}}, "values": {"surface_energy_J_per_m2": 0.43, "ionisation_energy_eV": 5.15, "electron_affinity_eV": 4.4, "ionisation_energy_hse06_eV": 5.74, "electron_affinity_hse06_eV": 3.83, "gap_at_face_eV": 0.75, "tensile_surface_stress_averaged_over_directions_N_per_m": 0.4, "outer_atoms_move_out_from_slab_middle_A": {"O": -0.07}, "moment_within_spheres_of_topmost_atoms_μB": {"Mn": 3.3}, "their_moment_within_spheres_in_the_crystal_μB": {"Mn": 3.39}}, "ground_state": {"method": "r²SCAN+U", "program": "dft", "energy_above_hull_meV_per_atom": 0, "magnetic_order": "antiferromagnetic"}, "notes_on_the_results": {"notes": ["In HSE06 the crystal and the slab may have their open shells in different states, so its band edges are less sure.", "The remaining notes are on the crystal's structure and ground state.", "In its magnetic order, a distortion strains the crystal by up to 0.3%, which is averaged out in the structure that is given."]}, "run_times": {"this_property": ["The learned potential PET-OMat, first guess at the structure, which DFT may not use (8 atoms): 7 s on 4 vCPUs (Intel Xeon).", "The learned potential PET-OMat, screening and relaxations of candidate slabs, 3 runs (at most 96 atoms): from 50 s (1 face) to 4.0 min (15 faces) on 16 vCPUs (AMD EPYC), summing to 6.0 min.", "r²SCAN+U relaxation in a fixed cell, 9 runs (spin-polarised): from 24 s (8 atoms, 325 k-points, 5 steps) to 4.8 min (88 atoms, 10 k-points, cell with vacuum, 6 steps) on 16 vCPUs (AMD EPYC), summing to 16 min.", "r²SCAN+U single point, 11 runs (spin-polarised): from 13 s (8 atoms, 325 k-points) to 3.9 min (88 atoms, 18 k-points, cell with vacuum) on 16 vCPUs (AMD EPYC), summing to 13 min.", "r²SCAN+U single point with band energies, 3 runs (spin-polarised): from 11 s (8 atoms, 225 k-points, bands at 1 k-point) to 6.4 min (88 atoms, 18 k-points, bands at 22 k-points, cell with vacuum) on 16 vCPUs (AMD EPYC), summing to 9.1 min.", "r²SCAN+U single point with band energies (8 atoms, 72 k-points, bands at 1 k-point, spin-polarised): 10 s on 4 vCPUs (AMD EPYC).", "HSE06 single point with band energies (8 atoms, 72 k-points, bands at 5 k-points, spin-polarised): 21 s on 16 vCPUs (AMD EPYC).", "HSE06 single point (32 atoms, 9 k-points, spin-polarised, cell with vacuum): 35 min on 16 vCPUs (AMD EPYC).", "HSE06 single point (56 atoms, 8 k-points, spin-polarised, cell with vacuum): 77 min on 32 vCPUs (AMD EPYC).", "Together these used 62 vCPU-hours.", "These runs were for 3 cuts of its faces together."]}}